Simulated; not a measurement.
{"molecule": "IrH(CO)2", "what": "How dicarbonylhydridoiridium ionises, takes up an electron and breaks into ions, in the gas", "formula": "C2HIrO2", "ligands": {"CO": "carbonyl"}, "about": "Each species is calculated as one molecule in vacuum, in its lowest form found. Molecules are chosen to fill series, and some have never been made.", "series": ["The ions of MH(CO)2, in the gas", "The ions of Ir(CO)2X, in the gas", "The ions of IrH(CO)ₙ, in the gas", "Ions by the loss of H from MH(CO)2, in the gas", "Ions by the loss of X from Ir(CO)2X, in the gas", "Ions by the loss of H from IrH(CO)ₙ, in the gas", "Ions by the loss of CO from MH(CO)2, in the gas", "Ions by the loss of CO from Ir(CO)2X, in the gas", "Ions by the loss of CO from IrH(CO)ₙ, in the gas"], "method": {"program": "PySCF 2.15.1, with density fitting. Our own code converges most of its orbitals, by direct minimisation, moves the atoms, and does some of its sums in a faster order.", "structures": "Relaxed in ωB97X-D3(BJ) and def2-TZVP (def2-SVP on C and H past 12 atoms), with core potentials beyond Kr, and with diffuse s and p functions for an anion. Differences of its forces gave the harmonic vibrations. Hirshfeld's charges and spins rest on spherical, spin-restricted Hartree–Fock atoms in their ground configurations, with fractional fillings.", "search": "A neutral's shapes, conformers and spins were searched with the learned potential OrbMol-v2, and then with DFT. Each ion was relaxed in its likely spins, first in def2-SVP, from the neutral's structure, from forms that the potential proposed and, with up to 8 atoms, from stretched and bent ones. It's the lowest form that any start reached, even if its bonds changed. Other isomers weren't searched for, and may lie lower.", "energies": "Differences of single points on those structures, with all electrons and scalar relativity (X2C), in x2c-TZVPPall with diffuse s, p and d functions (on H, x2c-TZVPall with a diffuse s). Each electronic state is the lowest found in ωB97X-D3(BJ), and the other methods start from it. Open shells are unrestricted, and so is a singlet where that was found to lower it. The main method is ωB97M-V, whose VV10 term is added after convergence, and B2GP-PLYP is a double hybrid. Each species has the spin that is lowest in ωB97M-V, unless all three other functionals put another lower. PBE0, and r²SCAN more so, tend to spread a hole or an extra electron too widely, which makes such ions too stable. An anion counts only if it holds its electron, in ωB97M-V and at its own structure, since the energy of one that doesn't depends on the basis.", "CCSD(T)": "On BHandHLYP's determinant of the same state, in x2c-QZVPPall with diffuse s to f functions (on H, x2c-TZVPPall with diffuse s and p). The empty orbitals are cut to the natural ones with fillings over about 10⁻⁴, and MP2 adds the rest. The valence is correlated, with the outer core of groups 1 to 12 and the filled d shell of groups 13 and 14. It isn't extrapolated to a complete basis.", "shared_terms": "Every method's value includes the same spin–orbit shift, from two-component X2C with Boettger's screening, in a split-valence basis, with 30% exact and 70% non-collinear Slater exchange, whose spin part is scaled where a transition metal's spin would otherwise change. In tests that scaling itself lowered a state by up to 0.14 eV (2% of an ionisation energy), and which states had it isn't recorded. The shift can also miss much of a degenerate level's lowering, which matters most in small radicals of heavy metals. Adiabatic values and thresholds are for 0 K, with the same unscaled zero-point energies. Vertical ones have none. An affinity is positive where the anion lies below the neutral.", "neutrals_whose_search_was_refined_in_PBE0-D3(BJ)_in_dft": ["IrH(CO)2", "Ir(CO)2", "CO"]}, "checks_against_measurements": ["On 24 measured vertical ionisation energies of transition metals' compounds (d⁰ and d¹⁰ halides and oxides, metallocenes and two carbonyls), ωB97M-V is off by a mean of 0.22 eV (2.3%), which passes the limit of 5% that was set beforehand, as do its trends. It had no case like this one, so this counts as unchecked.", "On 23 measured adiabatic ionisation energies of transition metals' compounds (small oxides, carbonyls, Cp compounds and three monofluorides), ωB97M-V is off by a mean of 0.22 eV (2.9%), which passes the limit of 5% that was set beforehand, as do its trends. It had no case like this one, so this counts as unchecked.", "On 36 measured adiabatic electron affinities of transition metals' compounds (mostly oxides and carbonyls, with only two halides), ωB97M-V is off by a mean of 0.20 eV (9.8%), which passes the limit of 12% that was set beforehand, as do its trends. It had no case like this one, so this counts as unchecked.", "On 14 measured vertical detachment energies (two thirds of them of metal halides' closed-shell anions), ωB97M-V is off by a mean of 0.13 eV (2.7%), but that is too few to judge. It gave no value for 1 more. Its mean signed error is -2.0%, and its largest is 0.22 eV. Its differences between related molecules are 17% off, and 5 of the 5 that are clearly not zero have the right sign. The other methods' mean errors are PBE0-D3(BJ) 11.1% on 14, r²SCAN-D4 15.0% on 14, B2GP-PLYP-D3(BJ) 5.4% on 14, CCSD(T) 1.2% on 14.", "On 16 measured thresholds of dissociative ionisation (of halomethanes, three hydrides and three carbonyls), ωB97M-V is off by a mean of 0.25 eV (2.1%), which passes the limit of 3% that was set beforehand, as do its trends. It had no case like this one, so this counts as unchecked.", "Vertical affinities and the other thresholds have no check of their own."], "check_of_the_search": "120 of these molecules, of up to 25 atoms, were drawn at random and calculated again from other starts, with twice the search. Of 63 main-group ones, 59 kept their ionisation energies and adiabatic affinity within 0.05 eV (about 0.5% of an ionisation energy), and in 1 a value changed by over 0.2 eV or only one search found the ion. Of 57 with a transition metal, 54 kept their ionisation energies and adiabatic affinity within 0.05 eV (about 0.5% of an ionisation energy), and in none a value changed by over 0.2 eV or only one search found the ion.", "check_in_a_second_code": "Psi4 1.11 repeated ωB97M-V's single points for 56 small molecules drawn at random, from its own first guess and with no search for the electronic state. Of 99 adiabatic ionisation energies and affinities, 88 agree within 0.02 eV (about 0.2% of an ionisation energy, or 1% of an affinity), and 9 differ by over 0.1 eV. In 8 of those Psi4's total energies are the higher, as they would be if it stopped in a higher state. The median difference is 0.3 meV. ", "doubts": ["Some of these results are doubtful; see the notes after them."], "ionisation": {"vertical_ionisation_energy": {"eV": {"ωB97M-V": 8.36, "PBE0-D3(BJ)": 8.54, "r²SCAN-D4": 8.65, "B2GP-PLYP-D3(BJ)": 8.69, "CCSD(T)": 8.6}, "agreement": "They agree on its sign, and span 0.33 eV (4% of ωB97M-V's).", "of_which_eV": {"spin–orbit": -0.16}}, "adiabatic_ionisation_energy": {"eV": {"ωB97M-V": 7.91, "PBE0-D3(BJ)": 8.18, "r²SCAN-D4": 8.36, "B2GP-PLYP-D3(BJ)": 8.33, "CCSD(T)": 8.19}, "agreement": "They agree on its sign, and span 0.45 eV (6% of ωB97M-V's).", "of_which_eV": {"zero-point": 0.0, "spin–orbit": -0.13}}, "the_ion's_relaxation_from_the_neutral's_structure_in_ωB97M-V_eV": -0.49, "the_orbital_that_is_emptied_in_ωB97M-V": {"percent_on": {"Ir 5d": 75, "Ir 6s": 18}, "rms_radius_Å": 1.3, "without_that_electron_it_is_a": "doublet"}}, "attachment": {"vertical_electron_affinity": {"eV": {"ωB97M-V": 1.21, "PBE0-D3(BJ)": 1.34, "r²SCAN-D4": 1.42, "B2GP-PLYP-D3(BJ)": 1.31, "CCSD(T)": 1.25}, "agreement": "They agree on its sign, and span 0.21 eV (17% of ωB97M-V's).", "of_which_eV": {"spin–orbit": 0.02}}, "adiabatic_electron_affinity": {"eV": {"ωB97M-V": 1.59, "PBE0-D3(BJ)": 1.71, "r²SCAN-D4": 1.83, "B2GP-PLYP-D3(BJ)": 1.78, "CCSD(T)": 1.68}, "agreement": "They agree on its sign, and span 0.24 eV (15% of ωB97M-V's).", "of_which_eV": {"zero-point": 0.06, "spin–orbit": 0.05}}, "anion's_vertical_detachment_energy": {"eV": {"ωB97M-V": 2.07, "PBE0-D3(BJ)": 2.18, "r²SCAN-D4": 2.26, "B2GP-PLYP-D3(BJ)": 2.27, "CCSD(T)": 2.18}, "agreement": "They agree on its sign, and span 0.20 eV (10% of ωB97M-V's).", "of_which_eV": {"spin–orbit": 0.01}}, "the_ion's_relaxation_from_the_neutral's_structure_in_ωB97M-V_eV": -0.29, "the_extra_electron's_orbital_in_the_relaxed_anion_in_ωB97M-V": {"percent_on": {"Ir 5d": 28, "C 2p": 20, "C 2s": 13, "Ir 6s": 12, "O 2p": 8, "beyond the free atoms' filled and partly filled shells": 15}, "rms_radius_Å": 1.9, "without_that_electron_it_is_a": "singlet"}}, "breaking": {"a_threshold_is": "The least energy that an electron has to bring, for two parts at rest in their lowest forms. An ion can appear later than that, since no barrier or rate of breaking is calculated, and attachment happens only at the molecule's resonances, which aren't calculated either. A negative threshold means that the step gives out energy. To break a bond into neutrals or an ion pair, an electron usually has to excite the molecule first, which can take several eV more than the energy given. Only the breaks that are listed were calculated, and another, such as one within a ligand or the loss of H2 or HX, may need less.", "breaks": [{"parts": [{"species": "Ir(CO)2", "name": "dicarbonyliridium", "spins": {"Ir(CO)2": "doublet", "Ir(CO)2⁺": "singlet", "Ir(CO)2⁻": "singlet"}, "in_ωB97M-V_eV": {"adiabatic ionisation energy": 8.48, "adiabatic electron affinity": 1.62}}, {"species": "H", "name": "hydrogen atom", "spins": {"H": "doublet", "H⁺": "singlet", "H⁻": "singlet"}, "in_ωB97M-V_eV": {"adiabatic ionisation energy": 13.45, "adiabatic electron affinity": 0.76}}], "thresholds": [{"bond dissociation energy at 0 K": "IrH(CO)2 → Ir(CO)2 + H", "eV": {"ωB97M-V": 2.66, "PBE0-D3(BJ)": 2.76, "r²SCAN-D4": 2.91, "B2GP-PLYP-D3(BJ)": 2.76, "CCSD(T)": 2.84}, "agreement": "They agree on its sign, and span 0.25 eV (9% of ωB97M-V's).", "of_which_eV": {"zero-point": -0.22, "spin–orbit": -0.3}}, {"dissociative ionisation": "e⁻ + IrH(CO)2 → Ir(CO)2⁺ + H + 2 e⁻", "eV": {"ωB97M-V": 11.14, "PBE0-D3(BJ)": 11.21, "r²SCAN-D4": 11.41, "B2GP-PLYP-D3(BJ)": 11.29, "CCSD(T)": 11.28}, "agreement": "They agree on its sign, and span 0.27 eV (2% of ωB97M-V's).", "of_which_eV": {"zero-point": -0.19, "spin–orbit": -0.03}, "dissociation_energy_of_IrH(CO)2⁺_into_these_in_ωB97M-V_eV": 3.23}, {"dissociative ionisation": "e⁻ + IrH(CO)2 → Ir(CO)2 + H⁺ + 2 e⁻", "eV": {"ωB97M-V": 16.11, "PBE0-D3(BJ)": 16.4, "r²SCAN-D4": 16.51, "B2GP-PLYP-D3(BJ)": 16.34, "CCSD(T)": 16.44}, "agreement": "They agree on its sign, and span 0.40 eV (2% of ωB97M-V's).", "of_which_eV": {"zero-point": -0.22, "spin–orbit": -0.3}, "dissociation_energy_of_IrH(CO)2⁺_into_these_in_ωB97M-V_eV": 8.2}, {"dissociative attachment": "e⁻ + IrH(CO)2 → Ir(CO)2⁻ + H", "eV": {"ωB97M-V": 1.04, "PBE0-D3(BJ)": 0.72, "r²SCAN-D4": 0.65, "B2GP-PLYP-D3(BJ)": 0.39, "CCSD(T)": 0.69}, "agreement": "They agree on its sign, and span 0.65 eV (62% of ωB97M-V's).", "of_which_eV": {"zero-point": -0.23, "spin–orbit": -0.01}, "dissociation_energy_of_IrH(CO)2⁻_into_these_in_ωB97M-V_eV": 2.63}, {"dissociative attachment": "e⁻ + IrH(CO)2 → Ir(CO)2 + H⁻", "eV": {"ωB97M-V": 1.9, "PBE0-D3(BJ)": 2.18, "r²SCAN-D4": 2.23, "B2GP-PLYP-D3(BJ)": 2.25, "CCSD(T)": 2.12}, "agreement": "They agree on its sign, and span 0.35 eV (18% of ωB97M-V's).", "of_which_eV": {"zero-point": -0.22, "spin–orbit": -0.3}, "dissociation_energy_of_IrH(CO)2⁻_into_these_in_ωB97M-V_eV": 3.49}, {"ion pair": "e⁻ + IrH(CO)2 → Ir(CO)2⁺ + H⁻ + e⁻", "eV": {"ωB97M-V": 10.38, "PBE0-D3(BJ)": 10.63, "r²SCAN-D4": 10.74, "B2GP-PLYP-D3(BJ)": 10.78, "CCSD(T)": 10.56}, "agreement": "They agree on its sign, and span 0.40 eV (4% of ωB97M-V's).", "of_which_eV": {"zero-point": -0.19, "spin–orbit": -0.03}}]}, {"parts": [{"species": "IrH(CO)", "name": "carbonylhydridoiridium", "spins": {"IrH(CO)": "singlet", "IrH(CO)⁺": "doublet", "IrH(CO)⁻": "doublet"}, "in_ωB97M-V_eV": {"adiabatic ionisation energy": 8.08, "adiabatic electron affinity": 2.1}}, {"species": "CO", "name": "carbon monoxide", "spins": {"CO": "singlet", "CO⁺": "doublet"}, "in_ωB97M-V_eV": {"adiabatic ionisation energy": 14.21}, "notes": ["No form of CO⁻ was found that holds its electron and lies less than 1 eV above CO, in ωB97X-D3(BJ) and without zero-point energy."]}], "thresholds": [{"bond dissociation energy at 0 K": "IrH(CO)2 → IrH(CO) + CO", "eV": {"ωB97M-V": 2.0, "PBE0-D3(BJ)": 2.25, "r²SCAN-D4": 2.37, "B2GP-PLYP-D3(BJ)": 2.15, "CCSD(T)": 1.96}, "agreement": "They agree on its sign, and span 0.41 eV (21% of ωB97M-V's).", "of_which_eV": {"zero-point": -0.1, "spin–orbit": 0.02}}, {"dissociative ionisation": "e⁻ + IrH(CO)2 → IrH(CO)⁺ + CO + 2 e⁻", "eV": {"ωB97M-V": 10.07, "PBE0-D3(BJ)": 10.52, "r²SCAN-D4": 10.75, "B2GP-PLYP-D3(BJ)": 10.61, "CCSD(T)": 10.35}, "agreement": "They agree on its sign, and span 0.68 eV (7% of ωB97M-V's).", "of_which_eV": {"zero-point": -0.09, "spin–orbit": -0.13}, "dissociation_energy_of_IrH(CO)2⁺_into_these_in_ωB97M-V_eV": 2.17}, {"dissociative ionisation": "e⁻ + IrH(CO)2 → IrH(CO) + CO⁺ + 2 e⁻", "eV": {"ωB97M-V": 16.21, "PBE0-D3(BJ)": 16.23, "r²SCAN-D4": 16.2, "B2GP-PLYP-D3(BJ)": 16.18, "CCSD(T)": 15.95}, "agreement": "They agree on its sign, and span 0.28 eV (2% of ωB97M-V's).", "of_which_eV": {"zero-point": -0.09, "spin–orbit": 0.02}, "dissociation_energy_of_IrH(CO)2⁺_into_these_in_ωB97M-V_eV": 8.3}, {"dissociative attachment": "e⁻ + IrH(CO)2 → IrH(CO)⁻ + CO", "eV": {"ωB97M-V": -0.1, "PBE0-D3(BJ)": 0.26, "r²SCAN-D4": 0.36, "B2GP-PLYP-D3(BJ)": 0.1, "CCSD(T)": -0.06}, "agreement": "They disagree on its sign, and span 0.46 eV (460% of ωB97M-V's).", "of_which_eV": {"zero-point": -0.14, "spin–orbit": -0.32}, "dissociation_energy_of_IrH(CO)2⁻_into_these_in_ωB97M-V_eV": 1.49}, {"ion pair": "e⁻ + IrH(CO)2 → IrH(CO)⁻ + CO⁺ + e⁻", "eV": {"ωB97M-V": 14.11, "PBE0-D3(BJ)": 14.23, "r²SCAN-D4": 14.19, "B2GP-PLYP-D3(BJ)": 14.13, "CCSD(T)": 13.94}, "agreement": "They agree on its sign, and span 0.29 eV (2% of ωB97M-V's).", "of_which_eV": {"zero-point": -0.13, "spin–orbit": -0.32}}]}], "notes": ["In ωB97M-V the lowest dissociative ionisation here is e⁻ + IrH(CO)2 → IrH(CO)⁺ + CO + 2 e⁻, at 10.07 eV. It's the lowest in the other methods too.", "In ωB97M-V the lowest dissociative attachment here is e⁻ + IrH(CO)2 → IrH(CO)⁻ + CO, at -0.10 eV. It's the lowest in the other methods too."]}, "structures": [{"species": "IrH(CO)2", "spin": "singlet", "in_ωB97X-D3(BJ)": {"parts": [{"part": "Ir", "count": 1, "Hirshfeld_charge_e": 0.0}, {"part": "H", "count": 1, "distances_Å": {"Ir–H": 1.535}, "Hirshfeld_charge_e": 0.0}, {"part": "CO", "count": 2, "distances_Å": {"Ir–C": 1.905}, "Hirshfeld_charge_e": 0.0}], "angles_degrees": {"C–Ir–C": [154], "C–Ir–H": [85]}, "zero_point_energy_eV": 0.661, "harmonic_wavenumbers_cm⁻¹": "56 208 353 375 419 504 540 602 846 2107 2198 2453", "atoms_Å": "Ir 0.000 0.000 0.000; H 0.161 -1.308 -0.789; C -1.867 -0.377 -0.049; O -2.965 -0.598 -0.250; C 1.665 0.498 -0.781; O 2.579 0.777 -1.399"}}, {"species": "IrH(CO)2⁺", "spin": "doublet", "⟨S²⟩_in_ωB97M-V": 0.75, "starts_relaxed": {"by the learned potential": 22, "by DFT": 7}, "in_ωB97X-D3(BJ)": {"parts": [{"part": "Ir", "count": 1, "Hirshfeld_charge_e": 0.46, "Hirshfeld_spin": 0.98}, {"part": "H", "count": 1, "distances_Å": {"Ir–H": 1.532}, "Hirshfeld_charge_e": 0.06, "Hirshfeld_spin": 0.0}, {"part": "CO", "count": 2, "distances_Å": {"Ir–C": 1.984}, "Hirshfeld_charge_e": 0.24, "Hirshfeld_spin": 0.01}], "angles_degrees": {"C–Ir–C": [174], "C–Ir–H": [87]}, "zero_point_energy_eV": 0.662, "harmonic_wavenumbers_cm⁻¹": "83 102 331 345 348 441 541 553 854 2275 2334 2464", "atoms_Å": "Ir 0.000 0.000 0.000; H 0.374 -1.485 -0.058; C -1.849 -0.596 0.404; O -2.875 -0.980 0.629; C 1.902 0.382 -0.413; O 2.984 0.547 -0.647"}}, {"species": "IrH(CO)2⁻", "spin": "doublet", "⟨S²⟩_in_ωB97M-V": 0.76, "starts_relaxed": {"by the learned potential": 18, "by DFT": 8}, "in_ωB97X-D3(BJ)": {"parts": [{"part": "Ir", "count": 1, "Hirshfeld_charge_e": -0.31, "Hirshfeld_spin": 0.66}, {"part": "H", "count": 1, "distances_Å": {"Ir–H": 1.698}, "Hirshfeld_charge_e": -0.19, "Hirshfeld_spin": 0.04}, {"part": "CO", "count": 1, "distances_Å": {"Ir–C": 1.874}, "Hirshfeld_charge_e": -0.27, "Hirshfeld_spin": 0.23}, {"part": "CO", "count": 1, "distances_Å": {"Ir–C": 1.819}, "Hirshfeld_charge_e": -0.23, "Hirshfeld_spin": 0.08}], "angles_degrees": {"C–Ir–C": [100], "C–Ir–H": [96, 164]}, "zero_point_energy_eV": 0.602, "harmonic_wavenumbers_cm⁻¹": "84 255 334 346 489 534 580 607 664 1825 1969 2018", "atoms_Å": "Ir 0.000 0.000 0.000; H 0.830 -1.392 -0.503; C -1.292 1.186 0.660; O -2.052 1.970 1.061; C 1.340 1.173 -0.372; O 2.136 1.997 -0.574"}}], "notes_on_the_results": {"doubts": ["The spin–orbit shift, which is only rough for a transition metal's ions, is 0.32 eV for e⁻ + IrH(CO)2 → IrH(CO)⁻ + CO⁺ + e⁻ (and over 0.3 eV for 4 more thresholds).", "The triplet of Ir(CO)2⁺ lies too close to its singlet to be sure of its spin."]}, "run_times": ["ωB97X-D3(BJ) relaxations of a neutral species, with its vibrations, and its single points in four functionals and with spin–orbit coupling, and its ions at that structure, its Hartree–Fock orbitals and its dipole in small fields, in PySCF, 5 runs (1 to 6 atoms): 6 to 746 s each on 4 vCPUs (AMD EPYC).", "CCSD(T) in a quadruple-zeta basis, in PySCF, 12 runs (5 to 6 atoms): 144 to 1,504 s each on 16 vCPUs (AMD EPYC, Intel Xeon).", "search over the ions' shapes, conformers and spins, with the learned potential OrbMol-v2, 3 runs (4 to 6 atoms): 32 to 35 s each on 4 vCPUs (AMD EPYC, Intel Xeon).", "ωB97X-D3(BJ) relaxations of a cation, with its vibrations, and its single points in four functionals and with spin–orbit coupling, in PySCF, 5 runs (1 to 6 atoms): 4 to 817 s each on 4 vCPUs (AMD EPYC).", "ωB97X-D3(BJ) relaxations of an anion, with its vibrations, and its single points in four functionals and with spin–orbit coupling, in PySCF, 4 runs (1 to 6 atoms): 4 to 940 s each on 4 vCPUs (AMD EPYC).", "CCSD(T) in a quadruple-zeta basis, in PySCF, 5 runs (1 to 2 atoms): 4 to 11 s each on 4 vCPUs (AMD EPYC).", "search over shapes, conformers and spins, with the learned potential OrbMol-v2 (4 atoms): 20 s on 4 vCPUs (AMD EPYC).", "CCSD(T) in a quadruple-zeta basis, in PySCF, 6 runs (4 atoms): 72 to 358 s each on 8 vCPUs (AMD EPYC).", "ωB97X-D3(BJ) relaxations of an anion, in PySCF (2 atoms): 14 s on 4 vCPUs (AMD EPYC)."]}